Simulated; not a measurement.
{"formula": "ZnAs2", "space_group": "P2_1/c", "property": "an insulator's quasiparticle gap, as photoemission measures it", "method": {"name": "a repeat of G₀W₀, starting from the crystal as relaxed in r²SCAN", "program": "VASP 6.6.1", "settings": {"start": "r²SCAN"}, "as_run": ["G₀W₀ was repeated only on a coarser k-mesh and with the smaller bases, with no estimate of the repeat's own error. The corrections for finer meshes and for the largest basis are our DFT code's in both results, and are unchecked."], "by_quantity": ["band gap, least direct gap: G₀W₀ from r²SCAN"], "the_first_calculation_in_general": "One step of many-body perturbation theory corrects a starting functional's band edges for screened exchange and correlation. Excitons, phonons and spin–orbit coupling, which usually lower absorption edges, are left out. Started from r²SCAN it averaged 0.1 eV above 24 simple solids' measured gaps, and started from HSE06 0.3, scattering by 0.2. From r²SCAN, shallow filled d levels left gaps too narrow, by 1.4 eV in CuCl and 0.5 in ZnO, probably partly because our basis is incomplete. Our DFT code calculates the quasiparticle levels. Our own scripts extrapolate them in plane waves and k-points, interpolate the corrections onto the crystal's denser bands, and for heavy atoms may estimate spin–orbit coupling from its effect in r²SCAN."}, "notes": ["VASP repeated G₀W₀ from r²SCAN on the ground state's structure, with its own PAW files, on 1 k-point. VASP also repeated the runs that extrapolate the basis, up to a cutoff of 165 eV in the screening, on a coarse mesh. The corrections for finer meshes and higher cutoffs are our DFT code's."], "caution": "Some of these results are doubtful; see the notes after them.", "values": {"band_gap_by_G₀W₀_from_r²SCAN_in_eV": 1.08, "least_direct_gap_by_G₀W₀_from_r²SCAN_in_eV": 1.08, "excess_of_the_least_direct_gap_over_the_band_gap_by_G₀W₀_from_r²SCAN_in_eV": 0}, "structure": {"cell": {"a": 9.274, "b": 7.69, "c": 8.015, "beta": 102.48}, "sites": [["Zn", "4e", 0.0817, 0.2493, 0.3946], ["Zn", "4e", 0.3888, 0.6002, 0.2232], ["As", "4e", 0.067, 0.7442, 0.8924], ["As", "4e", 0.2377, 0.5127, 0.4329], ["As", "4e", 0.2434, 0.5082, 0.9364], ["As", "4e", 0.3852, 0.5759, 0.7194]], "relaxed_in": "r²SCAN", "starting_structure": "a measured one from the Crystallography Open Database"}, "notes_on_the_results": {"notes": ["Band gap by G₀W₀: 1.08 eV with VASP's runs in place of those of our DFT code, against 1.00 from our DFT code alone.", "G₀W₀ was repeated only on a coarser k-mesh and with the smaller bases, with no estimate of the repeat's own error. The corrections for finer meshes and for the largest basis are our DFT code's in both results, and are unchecked."]}, "run_times": {"this_calculation": ["VASP, G₀W₀@r²SCAN quasiparticle energies with their ground state (24 atoms, 1 k-point, 1,536 bands, 100 eV screening cutoff): 23 min on 16 vCPUs (AMD EPYC).", "VASP, G₀W₀@r²SCAN quasiparticle energies with their ground state, 2 runs (24 atoms, 1 k-point): 26 min (2,940 bands, 165 eV screening cutoff) and 29 min (1,620 bands, 105 eV screening cutoff) on 60 vCPUs (AMD EPYC).", "Together these used 61 vCPU-hours."]}}